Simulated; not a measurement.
{"formula": "LaI", "space_group": "P6_3/mmc", "property": "orbital make-up of the electronic states", "method": {"name": "r²SCAN+rVV10, with Löwdin's projections of the states", "program": "our DFT code", "known_error": "In our tests on 61 crystals, our DFT code and VASP agreed within 0.05 eV on a centre and 1 point on a share nine times in ten, but another choice of orbitals often changes a share by 10 to 60% of itself, and typically moves a centre by 0.1 eV, or by 0.3 for an early metal's d and 0.7 for a metal's p."}, "notes": ["Our DFT code projects the states on free atoms' orbitals, made orthogonal by Löwdin's method, and our own script averages over energy, so counts and shares are approximate.", "A shell's centre is the mean energy of the middle 80% of its filled states, over all its element's atoms, and its marks are the means around their 10% and 90% points. Its count includes its share of the bonds, so a formally empty shell has one too.", "Energies are from the Fermi level, and states are counted down to −12 eV, or −17 for La 5d and I 5p. A shell may have gaps between its marks, so its centre is a mean and needn't be a level. Weight in a distant band can pull a mark far out, and the centre too.", "Densities of states are of both spins, and are converged to about 5%, except beside narrow peaks and in dips. Those at the Fermi level are averaged over about 0.1 eV, so beside a steep edge they take in its tail.", "The rest of the states lies in shells that aren't named, such as most elements' outer s, or in no orbital, as between the atoms. Most metals' empty p shells aren't projected on, so their neighbours' counts and shares take in part of that weight.", "The d shell of La is wide enough to take in part of the neighbours' states, so its weight in the filled states and at the Fermi level can be too high.", "The f shell of La is empty in the free atom, so its count is mixed in from other states, and its weight in the filled states and at the Fermi level depends much on the projection.", "These states are calculated without spin–orbit coupling, which would split I 5p.", "The remaining notes are on the crystal's structure and ground state.", "Without a U, r²SCAN+rVV10 can turn an insulating oxide or halide with moments into a metal."], "caution": "The crystal's structure or ground state is in some doubt; see the notes after the results.", "values": {"filled_shells": {"La 5d": {"electrons_per_atom": 2.4, "centre_eV": -2.33, "lower_mark_eV": -7.9, "upper_mark_eV": -0.5}, "La 4f": {"electrons_per_atom": 0.2, "centre_eV": -2.04, "lower_mark_eV": -5.6, "upper_mark_eV": -0.4}, "I 5p": {"electrons_per_atom": 5.0, "centre_eV": -5.38, "lower_mark_eV": -6.4, "upper_mark_eV": -4.2}}, "states_at_the_fermi_level_per_eV_per_atom": 0.18, "mean_states_per_eV_per_atom_in_ranges_from_the_fermi_level": {"−1.5 to 0 eV": 0.62, "−0.3 to 0 eV": 0.092, "0 to 0.3 eV": 0.56, "0 to 1.5 eV": 2.62}, "shares_at_the_fermi_level_percent": {"La 5d": 76, "La 4f": 14, "I 5p": 2, "the rest": 9}, "states_at_the_fermi_level_per_eV_per_atom_of_its_element": {"La 5d": 0.27, "La 4f": 0.049, "I 5p": 0.007}}, "structure": {"cell": {"a": 3.952, "c": 9.796}, "sites": [["La", "2a", 0, 0, 0], ["I", "2c", "1/3", "2/3", 0.25]], "relaxed_in": "r²SCAN+rVV10", "starting_structure": "a measured one from the Crystallography Open Database"}, "ground_state": {"method": "r²SCAN+rVV10", "program": "our DFT code", "energy_above_hull_meV_per_atom": null, "magnetic_order": "antiferromagnetic"}, "notes_on_the_results": {"notes": ["Within 1.5 eV of the Fermi level the density of states, per eV and atom and averaged over about 0.1 eV, is highest (9.53) at the upper end of that range. Within 1.5 eV of the Fermi level it is lowest (0.080) at −0.15 eV.", "The remaining notes are on the crystal's structure and ground state.", "The spin density's absolute value adds up to 0.56 μB per formula unit, and the moments within atomic spheres, without their signs, to 0.00. Before it's relaxed, this state lies 10.3 meV per atom below the one without spin. Another pattern of the spins is too close in energy to rank, so the pattern is in doubt, and with it the bands near the Fermi level. DFT often gives a metal weak moments that the real one lacks, so this one's may not be real.", "The ground state leaves out spin–orbit coupling, which would change its few states at the Fermi level.", "The energy above the hull has no value, since the competing phases weren't searched for spins that no one atom holds, which could lower them too."]}, "run_times": {"this_property": ["Our DFT code, r²SCAN+rVV10 single point with density of states (8 atoms, 300 k-points, 1,444-point k-mesh for the density of states, spin-polarised): 2.7 min on 4 vCPUs (Intel Xeon).", "Our DFT code, r²SCAN+rVV10 single point with density of states (8 atoms, 300 k-points, 1,444-point k-mesh for the density of states, spin-polarised): 2.0 min on 16 vCPUs (Intel Xeon).", "Together these used 43 vCPU-minutes."]}}